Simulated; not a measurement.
{"formula": "SiC", "crystal": "4H-SiC", "space_group": "P6_3mc", "property": "how much a point defect lowers the lattice thermal conductivity", "of": {"defect": "Pt on Si's site", "site": "2b (0.3333, 0.6667, 0.25)", "charge": -1, "unpaired_electrons": 3, "guest's_distance_from_that_site_in_r²SCAN_Å": 0.01, "masses_amu": {"Pt": 195.1, "Si": 28.1}, "1e20_per_cm3_as_percent_of_the_atoms": 0.1}, "series": ["Defects on Si's site in 4H-SiC, at a charge of −1, as scatterers of heat", "Pt on Si's site in 4H-SiC, at each charge, as a scatterer of heat", "Pt on Si's site in different crystals, at a charge of −1, as a scatterer of heat"], "method": {"programs": "VASP 6.6.1 for the forces, phono3py 4.13 for three-phonon scattering and the Boltzmann equation, FourPhonon 1.3 for four-phonon scattering, and our own scripts for the sum over the three lowest branches, isotope scattering (by Tamura's formula), relaxations, force constants and T-matrix", "steps": ["The defect's spin and starting structure were taken from a separate search of ours in VASP, among several structures. By that search's energies in r²SCAN, set against HSE06's band edges, this is its stable charge for Fermi levels from 1.85 to 2.83 eV above the valence-band top, in a gap of 3.14 eV.", "It was relaxed in r²SCAN in supercells of 72 and 256 sites, and from r²SCAN's structure in HSE06 and in PBEsol in 72, each at that method's own lattice constants, in a uniform background charge, with its spin held. Since one k-point can distort a defect in the small supercell, r²SCAN relaxed it there with 3 symmetric ones, and the force that one alone then leaves was taken out of the other two methods' relaxations. Its distances and stretching constants are given for the large supercell in r²SCAN, and for the small one in the other two. ", "In each of those, force constants were calculated for the guest and its first neighbours, and for any far-moved or spin-bearing atoms and their neighbours, by moves of ±0.02 Å, with symmetry used for equivalent atoms. In r²SCAN's small supercell that was done for the nearest 17 atoms, out to about the second neighbours, and every method takes the outer ones' part from there. HSE06 and PBEsol take the change from the small supercell to the large one from r²SCAN. Further out, to about 8 Å, the change in the force constants comes from the defect's strain and the pure crystal's third-order constants.", "Each phonon's rate of scattering is the T-matrix's, which holds to all orders for one defect in an endless crystal (after Mingo and others, 2010). It's averaged over the defect's orientations, multiplied by the concentration, and added to the phonon's other rates. A rate that is given for a frequency is a weighted mean over the phonons within about 12% of it, each scaled to it as the fourth power (or within about 20% and as the square, for the pure crystal's). So near a sharp resonance it can be far from the rate at that very frequency. Mass and bonds interfere, so their separate parts don't add up to the whole. A resonance here is a frequency at which one scattering channel's phase shift rises through an odd multiple of π/2, where that channel scatters as strongly as it can. It may be sharp or very broad, and is counted only if the shift goes on by at least 0.1π before it falls back. The shifts are found with the crystal's spectrum smoothed over about 0.2% of its highest frequency, so a resonance that needs a sharper feature of that spectrum, such as a flat band's edge, isn't counted. In 200 tests on coarser grids of frequencies and wavevectors, 96% gave the same result within 3%. In the others the lowest resonance moved by up to 60%, or was found on only one grid.", "The pure crystal was relaxed in each method, at 0 K and with no thermal expansion. HSE06's was relaxed in r²SCAN with the hybrid's change in the forces and stress added, as found in a supercell of 72 atoms.", "Its harmonic force constants come from moving each atom by ±0.02 Å, in r²SCAN in a supercell of 256 atoms. HSE06's and PBEsol's are those, plus the method's own difference from r²SCAN in 72 atoms. Each supercell has one k-point, away from Γ, and a cutoff of 420 eV. The dipoles' long-range part has VASP's Born charges in PBEsol, and the electronic permittivity in r²SCAN from our DFT code. It's multiplied by 1.02 in HSE06 and 0.92 in PBEsol, as fitted to their distant force constants.", "Its third- and fourth-order constants were fitted to the forces in small, randomly shaken supercells, in r²SCAN and in PBEsol. HSE06 has no fit of its own. It takes r²SCAN's, with the third order multiplied by 1.03, the ratio of the two methods' cubic forces in one shaken supercell.", "The conductivity is the lattice's alone, with three-phonon, four-phonon and natural isotope scattering, and is a mean over directions unless one is named. Relaxation times were summed over a mesh of 3,703 wavevectors, except in the three lowest branches, which our own script summed over 6,000 distinct ones that crowd towards Γ. There the three- and four-phonon rates are interpolated, with the three-phonon ones near Γ calculated on meshes two and four times as fine. For longer waves than were calculated, both are taken to fall as the square of the frequency. What the full solution of the Boltzmann equation adds to the relaxation times' result was taken from a mesh of 1,125 wavevectors, and the tunnelling between branches was added."], "known_error": "This method missed our pass mark against measurements at 300 K. For 11 impurities that give few free carriers, r²SCAN's added thermal resistivity is typically off by a factor of 1.6, either way, where the mark was 1.5. The worst three are off by 2.5 to 3, and the conductivity itself typically by 22%. Of 21 pairs of their samples that differ clearly, 15 are in the right order. A twelfth impurity gave no result. It's much worse for dopants that give free carriers. For five in Si, 3C-SiC and GaN, the measured added resistivity is typically four times r²SCAN's, and can be far more, probably because the carriers' own scattering is left out. So these values aren't those of a crystal with that many free carriers. The change in the force constants is cut off beyond the nearest atoms, in every method alike. Against r²SCAN's own forces for a frozen sound wave, on ten dopants, that put the bonds' part of the scattering off by about 10% in the middle of the acoustic band, and by a typical factor of 1.5 (2.7 at worst) at the lowest frequencies tested, either way. Against published calculations of 12 defects, r²SCAN's added resistivity is within 40% for nine. For three shallow dopants it's about two to four times smaller than theirs, which we haven't explained."}, "results": {"r²SCAN": {"mean_conductivity_at_300_K_without_free_carriers_W_per_m_K": {"pure": 412, "1e17 per cm³": 408, "1e18 per cm³": 384, "1e19 per cm³": 294, "1e20 per cm³": 128, "1e21 per cm³": 31.8}, "defects_per_cm3_that_lower_it_by": {"a tenth": 1.7e+18, "half": 3.5e+19}, "with_1e20_defects_per_cm3": {"fall_at_300_K_percent": 69, "added_thermal_resistivity_at_300_K_m_K_per_kW": 5.4, "conductivity_at_300_K_with_part_of_the_scattering_W_per_m_K": {"the change of mass alone": 127, "the change of the bonds alone": 254}, "other_conductivities_W_per_m_K": {"across c, at 300 K": {"pure": 438, "with_defects": 133}, "along c, at 300 K": {"pure": 360, "with_defects": 117}, "at 200 K": {"pure": 898, "with_defects": 168}, "at 400 K": {"pure": 260, "with_defects": 105}, "at 600 K": {"pure": 150, "with_defects": 79.2}, "with boundaries that limit free paths to 20 nm, at 300 K": {"pure": 32.1, "with_defects": 25.3}, "with boundaries that limit free paths to 100 nm, at 300 K": {"pure": 93.8, "with_defects": 54.5}, "with boundaries that limit free paths to 1000 nm, at 300 K": {"pure": 233, "with_defects": 85.8}}, "below_which_half_of_the_heat_is_carried_by_relaxation_times_at_300_K": {"frequency_THz": {"pure": 5.1}, "free_path_nm": {"pure": 700}}, "mean_scattering_rates_of_phonons_at_300_K_per_ns": {"2 THz": {"by_the_defects": 8.8, "by_their_mass_alone": 4.2, "by_their_bonds_alone": 0.085, "in_the_pure_crystal": 1.9}, "3 THz": {"by_the_defects": 1100, "by_their_mass_alone": 54, "by_their_bonds_alone": 0.49, "in_the_pure_crystal": 6.6}, "4 THz": {"by_the_defects": 90, "by_their_mass_alone": 760, "by_their_bonds_alone": 1.9, "in_the_pure_crystal": 6.6}, "6 THz": {"by_the_defects": 42, "by_their_mass_alone": 130, "by_their_bonds_alone": 32, "in_the_pure_crystal": 22}, "8 THz": {"by_the_defects": 73, "by_their_mass_alone": 62, "by_their_bonds_alone": 150, "in_the_pure_crystal": 30}, "12 THz": {"by_the_defects": 100, "by_their_mass_alone": 68, "by_their_bonds_alone": 94, "in_the_pure_crystal": 100}}}, "lowest_resonance": {"frequency_THz": 3.0}, "the_guest's_neighbours": [{"to": "3 C", "distance_Å": 2.08, "stretching_constant_eV_per_Å2": 8.5}, {"to": "1 C", "distance_Å": 2.1, "stretching_constant_eV_per_Å2": 8.2}], "Si's_neighbours_in_the_pure_crystal": [{"to": "4 C", "distance_Å": 1.89, "stretching_constant_eV_per_Å2": 10.0}], "principal_stiffnesses_against_moving_that_atom_alone_eV_per_Å2": {"Pt": [14.8, 14.8, 15.0], "Si in the pure crystal": [25.7, 26.5, 26.5]}}, "HSE06": {"mean_conductivity_at_300_K_without_free_carriers_W_per_m_K": {"pure": 454, "1e17 per cm³": 448, "1e18 per cm³": 418, "1e19 per cm³": 314, "1e20 per cm³": 133, "1e21 per cm³": 32.8}, "defects_per_cm3_that_lower_it_by": {"a tenth": 1.4e+18, "half": 3.1e+19}, "with_1e20_defects_per_cm3": {"fall_at_300_K_percent": 71, "added_thermal_resistivity_at_300_K_m_K_per_kW": 5.3, "conductivity_at_300_K_with_part_of_the_scattering_W_per_m_K": {"the change of mass alone": 132, "the change of the bonds alone": 278}, "other_conductivities_W_per_m_K": {"across c, at 300 K": {"pure": 482, "with_defects": 139}, "along c, at 300 K": {"pure": 396, "with_defects": 122}, "at 200 K": {"pure": 973, "with_defects": 172}, "at 400 K": {"pure": 287, "with_defects": 110}, "at 600 K": {"pure": 165, "with_defects": 83.6}, "with boundaries that limit free paths to 20 nm, at 300 K": {"pure": 33.0, "with_defects": 26.0}, "with boundaries that limit free paths to 100 nm, at 300 K": {"pure": 98.2, "with_defects": 56.3}, "with boundaries that limit free paths to 1000 nm, at 300 K": {"pure": 251, "with_defects": 88.4}}, "below_which_half_of_the_heat_is_carried_by_relaxation_times_at_300_K": {"frequency_THz": {"pure": 5.1}, "free_path_nm": {"pure": 820}}, "mean_scattering_rates_of_phonons_at_300_K_per_ns": {"2 THz": {"by_the_defects": 8.1, "by_their_mass_alone": 4.2, "by_their_bonds_alone": 0.08, "in_the_pure_crystal": 1.8}, "3 THz": {"by_the_defects": 1000, "by_their_mass_alone": 54, "by_their_bonds_alone": 0.46, "in_the_pure_crystal": 6.0}, "4 THz": {"by_the_defects": 110, "by_their_mass_alone": 750, "by_their_bonds_alone": 1.8, "in_the_pure_crystal": 5.9}, "6 THz": {"by_the_defects": 45, "by_their_mass_alone": 140, "by_their_bonds_alone": 27, "in_the_pure_crystal": 20}, "8 THz": {"by_the_defects": 72, "by_their_mass_alone": 63, "by_their_bonds_alone": 140, "in_the_pure_crystal": 30}, "12 THz": {"by_the_defects": 100, "by_their_mass_alone": 69, "by_their_bonds_alone": 91, "in_the_pure_crystal": 91}}}, "lowest_resonance": {"frequency_THz": 3.0}, "the_guest's_neighbours": [{"to": "3 C", "distance_Å": 2.06, "stretching_constant_eV_per_Å2": 9.6}, {"to": "1 C", "distance_Å": 2.08, "stretching_constant_eV_per_Å2": 9.1}], "Si's_neighbours_in_the_pure_crystal": [{"to": "4 C", "distance_Å": 1.88, "stretching_constant_eV_per_Å2": 10.5}], "principal_stiffnesses_against_moving_that_atom_alone_eV_per_Å2": {"Pt": [16.0, 16.0, 16.1], "Si in the pure crystal": [26.4, 27.1, 27.1]}}, "PBEsol": {"mean_conductivity_at_300_K_without_free_carriers_W_per_m_K": {"pure": 415, "1e17 per cm³": 410, "1e18 per cm³": 383, "1e19 per cm³": 288, "1e20 per cm³": 122, "1e21 per cm³": 30.6}, "defects_per_cm3_that_lower_it_by": {"a tenth": 1.5e+18, "half": 3.1e+19}, "with_1e20_defects_per_cm3": {"fall_at_300_K_percent": 71, "added_thermal_resistivity_at_300_K_m_K_per_kW": 5.8, "conductivity_at_300_K_with_part_of_the_scattering_W_per_m_K": {"the change of mass alone": 123, "the change of the bonds alone": 250}, "other_conductivities_W_per_m_K": {"across c, at 300 K": {"pure": 440, "with_defects": 127}, "along c, at 300 K": {"pure": 363, "with_defects": 112}, "at 200 K": {"pure": 888, "with_defects": 159}, "at 400 K": {"pure": 262, "with_defects": 101}, "at 600 K": {"pure": 151, "with_defects": 76.1}, "with boundaries that limit free paths to 20 nm, at 300 K": {"pure": 31.6, "with_defects": 24.6}, "with boundaries that limit free paths to 100 nm, at 300 K": {"pure": 92.0, "with_defects": 52.2}, "with boundaries that limit free paths to 1000 nm, at 300 K": {"pure": 230, "with_defects": 81.4}}, "below_which_half_of_the_heat_is_carried_by_relaxation_times_at_300_K": {"frequency_THz": {"pure": 4.9}, "free_path_nm": {"pure": 850}}, "mean_scattering_rates_of_phonons_at_300_K_per_ns": {"2 THz": {"by_the_defects": 12, "by_their_mass_alone": 5.1, "by_their_bonds_alone": 0.1, "in_the_pure_crystal": 2.2}, "3 THz": {"by_the_defects": 1000, "by_their_mass_alone": 76, "by_their_bonds_alone": 0.61, "in_the_pure_crystal": 6.0}, "4 THz": {"by_the_defects": 75, "by_their_mass_alone": 800, "by_their_bonds_alone": 2.5, "in_the_pure_crystal": 5.8}, "6 THz": {"by_the_defects": 43, "by_their_mass_alone": 110, "by_their_bonds_alone": 55, "in_the_pure_crystal": 23}, "8 THz": {"by_the_defects": 94, "by_their_mass_alone": 60, "by_their_bonds_alone": 130, "in_the_pure_crystal": 35}, "12 THz": {"by_the_defects": 100, "by_their_mass_alone": 67, "by_their_bonds_alone": 94, "in_the_pure_crystal": 100}}}, "lowest_resonance": {"frequency_THz": 2.8}, "the_guest's_neighbours": [{"to": "3 C", "distance_Å": 2.06, "stretching_constant_eV_per_Å2": 9.3}, {"to": "1 C", "distance_Å": 2.08, "stretching_constant_eV_per_Å2": 8.8}], "Si's_neighbours_in_the_pure_crystal": [{"to": "4 C", "distance_Å": 1.89, "stretching_constant_eV_per_Å2": 10.1}], "principal_stiffnesses_against_moving_that_atom_alone_eV_per_Å2": {"Pt": [14.6, 15.3, 15.4], "Si in the pure crystal": [24.6, 25.3, 25.3]}}}, "agreement": "At 300 K, 1e20 of these defects per cm³ lower the mean conductivity by 69% in r²SCAN, 71% in HSE06 and 71% in PBEsol. So the methods agree closely on the added resistivity, whose largest value is 1.09 times the smallest. Beside that of the Si that it replaces, the guest's mean stiffness is 43% lower in r²SCAN, 40% lower in HSE06 and 40% lower in PBEsol. In every method the change of mass alone scatters more than that of the bonds. The lowest resonance is at 3.0 THz in r²SCAN, 3.0 THz in HSE06 and 2.8 THz in PBEsol.", "structure": {"host": {"cell_in_Å": {"r²SCAN": {"a": 3.076, "c": 10.071}, "HSE06": {"a": 3.069, "c": 10.048}, "PBEsol": {"a": 3.079, "c": 10.08}}, "sites_in_r²SCAN": [["Si", "2a", 0.0, 0.0, 0.0], ["Si", "2b", 0.3333, 0.6667, 0.25], ["C", "2a", 0.0, 0.0, 0.1874], ["C", "2b", 0.3333, 0.6667, 0.4381]], "starting_structure": "a calculated one from the Alexandria database"}, "the_guest's_place_in_r²SCAN_as_fractions_of_the_cell": [0.334, 0.667, 0.249], "nearby_atoms_in_r²SCAN_in_Å_from_the_guest_with_x_along_a_and_y_in_the_plane_of_a_and_b": [["Pt", 0.0, 0.0, 0.0], ["C", 0.0, -1.96, -0.69], ["C", -1.7, 0.98, -0.69], ["C", 1.7, 0.98, -0.69], ["C", 0.0, 0.0, 2.1], ["Si", 0.0, -1.79, -2.52], ["Si", -1.55, 0.89, -2.52], ["Si", -1.55, 2.67, 0.01], ["Si", 1.54, -2.68, 0.01], ["Si", 3.09, 0.0, 0.01], ["Si", 1.55, 0.89, -2.52], ["Si", 1.55, 2.67, 0.01], ["Si", -3.09, 0.0, 0.01], ["Si", -1.54, -2.68, 0.01], ["Si", 0.0, -1.78, 2.55], ["Si", -1.54, 0.89, 2.55], ["Si", 1.54, 0.89, 2.55]]}, "notes": {"on all the methods": ["These values are for this defect alone, spread at random, with no clusters or precipitates. The higher concentrations may be far more than the crystal can dissolve.", "A charged defect comes with free carriers or with other defects that balance its charge, and their own scattering is left out, as is any heat that carriers conduct. For a shallow dopant, the free carriers can scatter more than the dopant does.", "The charge's pull on the ions is included only within the supercell. In 16 tests in r²SCAN, carrying it on to 11 Å by Coulomb's law typically raised the added resistivity by about 10% (from −4 to +21%), so it's probably a little low here, unless other charges screen that pull. The rates at the lowest frequencies typically rose by half, and at most nearly threefold, while some others fell. In 56 more tests it moved the lowest resonance by over 10% in about a tenth, and at most by a factor of two.", "Scattering by the defect's spin, or by its hopping between equivalent distortions, is left out.", "In r²SCAN the defect has less symmetry in the small supercell than in the large one. So where HSE06 and PBEsol split neighbours or stiffnesses that are alike in r²SCAN, that's probably their small supercell's doing.", "Spin–orbit coupling is left out.", "In r²SCAN, the added resistivity at 1e20 per cm³ changes by 4.3% without the finest mesh of wavevectors, by relaxation times, and by 3.9% if the second neighbours' own force constants come from the strain alone.", "In the small supercell, one k-point leaves a force of up to 0.15 eV/Å in r²SCAN on the structure that was relaxed with several. So the defect feels its periodic images strongly there, and the other methods' differences from r²SCAN are less sure.", "The pure crystal's own force constants and scattering rates were calculated once beforehand, in 392 core-hours, which the runs below leave out.", "VASP prints its BRMIX warning once in a charged cell's first, rough run, since that starts from neutral atoms' density. That one is harmless."]}, "run_times": ["r²SCAN relaxation in VASP, 2 runs (72 to 256 atoms): 837 to 4,373 s each on 32 vCPUs (AMD EPYC, Intel Xeon).", "r²SCAN relaxation in VASP (72 atoms): 93 s on 16 vCPUs (Intel Xeon).", "r²SCAN force constants in VASP, 2 runs (72 atoms): 735 to 2,197 s each on 16 vCPUs (AMD EPYC, Intel Xeon).", "the change in the force constants, and the supercell's stability, 4 runs: 1 to 2 s each on 4 vCPUs (AMD EPYC, Intel Xeon).", "r²SCAN force constants in VASP, 3 runs (256 atoms): 3,120 to 3,189 s each on 32 vCPUs (AMD EPYC).", "the change in the force constants, matched between the supercells, 3 runs: 1 to 2 s each on 4 vCPUs (Intel Xeon).", "the T-matrix, and the Boltzmann equation in phono3py, 3 runs: 251 to 377 s each on 16 vCPUs (AMD EPYC, Intel Xeon).", "the scattering's phase shifts, for any resonances, 3 runs: 60 to 116 s each on 16 vCPUs (AMD EPYC, Intel Xeon).", "HSE06 relaxation in VASP (72 atoms): 523 s on 16 vCPUs (AMD EPYC).", "HSE06 single point, with the orbitals' phases, in VASP (72 atoms): 264 s on 16 vCPUs (Intel Xeon).", "HSE06 force constants in VASP, 2 runs (72 atoms): 694 to 2,407 s each on 16 vCPUs (Intel Xeon).", "PBEsol relaxation in VASP (72 atoms): 127 s on 16 vCPUs (Intel Xeon).", "PBEsol force constants in VASP (72 atoms): 423 s on 16 vCPUs (Intel Xeon)."]}